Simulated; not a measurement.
{"formula": "Ru2Pt", "space_group": "I4/mmm", "property": "relaxed structure and formation energy", "method": {"name": "r²SCAN", "program": "dft", "known_error": "On alloys and other crystals with few anions or none in our tests, it missed measured formation enthalpies by 0.05 eV per atom and volumes by 1.5% on average. Its competing phases and elements may have used any of our builds. Put on one zero, their energies agreed within 0.13 meV per atom in nine of ten, but about one magnetic run in fifty ended in another state."}, "notes": ["A learned potential took the relaxation's first steps, and DFT finished it. No distortion of lower symmetry was looked for, except any that an order of spins or orbitals brings, so the crystal may be unstable against one.", "The values with spin–orbit coupling rest on a further run, with no atom moved. All the others leave it out.", "The hull is built from a list of measured and predicted phases of these elements, in the same method. Most of those were relaxed by a learned potential and then loosely by DFT, which in a few left the potential's cell as it was.", "In our tests the cohesive energies of 22 transition metals missed by 0.4 eV per atom on average, and a compound carries its elements' errors in proportion.", "The states at the Fermi level are averaged over about 0.1 eV.", "The formation energy is relative to hcp Ru and fcc Pt.", "Our list of phases has no other structure of this formula, so none was compared."], "values": {"formation_energy_eV_per_atom": -0.016, "energy_above_hull_meV_per_atom": 9, "cohesive_energy_eV_per_atom": 6.11, "band_gap_eV": 0.0, "states_at_fermi_level_per_eV_per_atom": 0.81, "unenhanced_sommerfeld_coefficient_mJ_per_K2_per_mol_of_atoms": 1.92, "density_g_per_cm3": 15.58, "volume_Å3_per_atom": 14.11, "magnetic_order": "none", "formation_energy_with_spin_orbit_eV_per_atom": -0.014, "band_gap_with_spin_orbit_eV": 0.0, "states_at_fermi_level_with_spin_orbit_per_eV_per_atom": 0.82, "dimensions_of_bonding": 3, "is_polar": false, "nearest_neighbours_Å": {"Ru–Ru": 2.58, "Pt–Pt": 2.7}, "neighbours": {"Ru": "8 Ru (4 at 2.58 and 4 at 2.70 Å) and 4 Pt at 2.79 Å [cuboctahedron]", "Pt": "4 Pt at 2.70 Å and 8 Ru at 2.79 Å [cuboctahedron]"}, "lowest_mixture_of_other_formulas": [{"formula": "RuPt", "space_group": "P4/nmm", "share_of_atoms": 0.667, "formation_energy_eV_per_atom": -0.037, "structure_is_from": "Alexandria"}, {"formula": "Ru", "share_of_atoms": 0.333}], "energy_above_that_mixture_meV_per_atom": 9}, "structure": {"cell": {"a": 2.703, "c": 11.586}, "sites": [["Ru", "4e", 0, 0, 0.3248], ["Pt", "2a", 0, 0, 0]], "relaxed_in": "r²SCAN", "before_relaxation": {"source": "a calculated one from the Alexandria database", "space_group": "I4/mmm", "cell": {"a": 2.727, "c": 11.693}, "sites": [["Ru", "4e", 0, 0, 0.3255], ["Pt", "2a", 0, 0, 0]]}}, "notes_on_the_results": {"notes": ["The relaxed crystal is itself among the listed phases, one from Alexandria.", "No lower state came from starting with parallel or opposed spins."]}, "run_times": {"relaxation_and_ground_state": ["The learned potential PET-MAD, first guess at the structure, which DFT may not use (3 atoms): 21 s on 4 vCPUs (Intel Xeon).", "r²SCAN single point, 15 runs: from 3 s (3 atoms, 800 k-points, light settings) to 16 s (6 atoms, 400 k-points, spin-polarised, light settings) on 4 vCPUs, summing to 2.4 min.", "r²SCAN relaxation (3 atoms, 1,125 k-points, 5 steps): 10 s on 4 vCPUs (AMD EPYC).", "r²SCAN relaxation (3 atoms, 4,608 k-points, 7 steps): 8 s on 16 vCPUs (AMD EPYC).", "r²SCAN single point with band energies (3 atoms, 1,125 k-points, bands at 387 k-points): 8 s on 4 vCPUs (AMD EPYC).", "r²SCAN single point with density of states (3 atoms, 3,087 k-points): 9 s on 4 vCPUs (Intel Xeon 6975P-C).", "r²SCAN+SOC single point with density of states (3 atoms, 3,087 k-points): 29 s on 4 vCPUs (Intel Xeon 6975P-C).", "Together these used 17 vCPU-minutes."]}}